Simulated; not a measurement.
{"formula": "V2CoRhGe2", "space_group": "Pm", "property": "elastic stiffness", "method": {"name": "r²SCAN, from the stresses under strains of about 1% with the atoms relaxed, at 0 K", "program": "dft", "known_error": "In our tests of r²SCAN on semiconductors and insulators without moments, the bulk modulus was typically 6% from the measured one (167 crystals), and the shear modulus 4%, mostly too high (57)."}, "notes": ["The constants are the independent ones, in Voigt's notation, with x along a and y in the plane of a and b.", "The first three moduli are a polycrystal's, as Hill's means of Reuss's and Voigt's bounds, and they give the sound speeds and the Debye temperature. The hydrostatic bulk modulus is a single crystal's, in the limit of zero pressure. The minimum conductivity is Cahill's estimate of what vibrations alone would carry in the same solid fully disordered, at high temperature, and isn't the crystal's.", "An elastically stable crystal can still have unstable vibrations.", "The remaining notes are on the crystal's structure and ground state.", "r²SCAN puts the magnetic metals Cr, Fe and Co too low in energy beside many of their compounds, so one that has been made can seem unstable, most of all where that element is among its competing phases.", "In an intermetallic compound, boride, carbide or silicide of a transition metal, the gap in r²SCAN can be too wide as well as too narrow."], "structure": {"cell": {"a": 6.893, "b": 3.957, "c": 13.185, "beta": 99.64}, "sites": [["V", "1a", 0, 0, 0], ["V", "1a", 0.2397, 0, 0.7494], ["V", "1a", 0.4867, 0, 0.4854], ["V", "1a", 0.7526, 0, 0.2478], ["V", "1b", 0.2335, 0.5, 0.2458], ["V", "1b", 0.4777, 0.5, 0.9927], ["V", "1b", 0.7378, 0.5, 0.7443], ["V", "1b", 0.9878, 0.5, 0.4855], ["Co", "1a", 0.055, 0, 0.1846], ["Co", "1a", 0.2983, 0, 0.9332], ["Co", "1a", 0.8037, 0, 0.4268], ["Co", "1b", 0.2998, 0.5, 0.4257], ["Rh", "1a", 0.5494, 0, 0.6791], ["Rh", "1b", 0.0508, 0.5, 0.6807], ["Rh", "1b", 0.5537, 0.5, 0.1825], ["Rh", "1b", 0.8023, 0.5, 0.9341], ["Ge", "1a", 0.1169, 0, 0.3683], ["Ge", "1a", 0.3556, 0, 0.1178], ["Ge", "1a", 0.6028, 0, 0.8714], ["Ge", "1a", 0.8604, 0, 0.6076], ["Ge", "1b", 0.122, 0.5, 0.8728], ["Ge", "1b", 0.3583, 0.5, 0.6071], ["Ge", "1b", 0.6167, 0.5, 0.3727], ["Ge", "1b", 0.8774, 0.5, 0.1245]], "relaxed_in": "r²SCAN", "starting_structure": "a calculated one from the Open Quantum Materials Database"}, "values": {"bulk_modulus_GPa": 189, "shear_modulus_GPa": 78.9, "young_modulus_GPa": 208, "poisson_ratio": 0.32, "elastically_stable": true, "elastic_constants_GPa": {"C11": 299, "C12": 139, "C13": 129, "C22": 293, "C23": 129, "C33": 312, "C44": 76.1, "C55": 74.7, "C66": 80.7, "C15": -12.4, "C25": 14.2, "C35": 1.5, "C46": 12.3}, "density_g_per_cm3": 7.66, "hydrostatic_bulk_modulus_GPa": 189, "bulk_modulus_bounds_GPa": [189, 189], "shear_modulus_bounds_GPa": [77.9, 80.0], "universal_anisotropy_index": 0.14, "bulk_over_shear_modulus": 2.39, "young_moduli_along_x_y_z_GPa": [210, 206, 235], "linear_compressibilities_along_x_y_z_per_TPa": [1.75, 1.83, 1.73], "longitudinal_sound_speed_km_per_s": 6.19, "transverse_sound_speed_km_per_s": 3.21, "mean_sound_speed_km_per_s": 3.59, "debye_temperature_K": 436, "minimum_lattice_thermal_conductivity_W_per_m_K": 1.2}, "ground_state": {"method": "r²SCAN", "program": "dft", "energy_above_hull_meV_per_atom": 38, "magnetic_order": "none"}, "run_times": {"this_property": ["r²SCAN relaxation in a fixed cell for the elastic constants, 9 runs (24 atoms, 162 k-points): from 66 s to 6.8 min (both of those: 4 steps) on 16 vCPUs, summing to 29 min."]}}